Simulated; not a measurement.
{"formula": "Ag2HgSiSe3S", "space_group": "Cm", "property": "refractive index and optical absorption", "method": {"name": "r²SCAN+rVV10 by independent particles, moved to HSE06's gap, without excitons, local fields, phonons or spin–orbit coupling", "program": "dft", "known_error": "In our tests on 54 crystals with direct gaps over 1.2 eV, it missed the refractive index measured below the gap by 3% on average, while Abbe numbers were about a quarter too high, and absorption near the edge was often only half the measured."}, "notes": ["If p, d or f levels of Hg form a band edge, spin–orbit coupling mixes them, which can shrink the spread between polarisations.", "The onsets share the error of HSE06's gap. In our tests on 80 compounds of Cu or Ag, HSE06 missed the measured gap by 0.35 eV on average, and was usually too narrow.", "The remaining notes are on the crystal's structure and ground state.", "r²SCAN+rVV10 puts Cu's and Ag's filled d levels too high, so such a compound's gap is typically 0.6 to 1.1 eV too narrow, and can close."], "caution": "Some of these results are doubtful; see the notes after them.", "values": {"refractive_index_at_long_wavelengths": 2.76, "electronic_permittivity": 7.62, "refractive_index_at_589_nm": 3.1, "refractive_index_at_589_nm_by_polarisation": {"nearly perpendicular to the bc plane": 2.89, "along b": 3.18, "at 9° from c": 3.2}, "birefringence_at_long_wavelengths": 0.191, "birefringence_at_589_nm": 0.31, "abbe_number": null, "onset_of_direct_absorption_at_1_per_μm_eV": 1.36, "onset_above_band_gap_eV": 0.14, "onset_of_direct_absorption_at_10_per_μm_eV": 2.4, "direct_absorption_at_589_nm_per_μm": 6.9, "efficiency_of_an_ideal_solar_cell_0.5_μm_thick_by_direct_absorption_percent": 27.8}, "structure": {"cell": {"a": 8.233, "b": 8.092, "c": 7.083, "beta": 124.71}, "sites": [["Ag", "4b", 0, 0.2216, 0], ["Hg", "2a", 0.5828, 0, 0.5001], ["Si", "2a", 1.0372, 0, 0.4786], ["Se", "2a", 0.6978, 0, 0.2221], ["Se", "4b", 0.1248, 0.2211, 0.7218], ["S", "2a", 0.1646, 0, 0.2918]], "relaxed_in": "r²SCAN+rVV10", "starting_structure": "a calculated one from the Open Quantum Materials Database"}, "ground_state": {"method": "r²SCAN+rVV10", "program": "dft", "energy_above_hull_meV_per_atom": 42, "magnetic_order": "none"}, "notes_on_the_results": {"notes": ["Every transition is moved up by 0.57 eV, which makes the least direct gap 1.28 eV, as in HSE06. The band gap in HSE06 is 1.22 eV, and without phonons nothing is absorbed between the two.", "The transition across r²SCAN+rVV10's least direct gap, at Γ, is allowed: its Kane energy 2|p|²/m is 1.34 eV, as a mean over polarisations.", "Some polarisation reaches 1 per μm at 1.29 eV, and at 1.74 eV all of them do, a spread of 0.46 eV. The first polarisation lies along b and the last at 4° from c, 90° apart.", "Up to 8 eV, the mean ε₂, smoothed, has a peak of 7.8 at 5.7 eV.", "Light of 589 nm lies above the direct gap, so the index there is the real part of a complex one, which we haven't tested and which can change fast with the wavelength. The mean index rises by 0.0799 from 656 to 486 nm, for an Abbe number of 26.2, which doesn't count, since the crystal absorbs at or near those wavelengths.", "Sunlight (AM1.5G) offers 39.1 mA/cm² above the band gap of 1.22 eV, of which a film 500 nm thick on a mirror, with no reflection at its front, absorbs 32.9 by direct transitions. With only the radiative loss of a perfect absorber with that gap, a film's efficiency would be 27.8%.", "The remaining notes are on the crystal's structure and ground state.", "The crystal's relaxation moved far from the starting structure."]}, "run_times": {"this_property": ["HSE06 single point with band energies (8 atoms, 75 k-points, bands at 2 k-points): 60 s on 16 vCPUs (Intel Xeon).", "r²SCAN+rVV10 single point with independent-particle optics, 2 runs (8 atoms, 180 k-points): 34 s (1 k-point for the optics, 13 empty bands) and 28 min (37 empty bands) on 4 vCPUs.", "Together these used 2.2 vCPU-hours."]}}